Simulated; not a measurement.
{"material": "amorphous SiO₂/largely crystalline HfO₂ with an oxide layer of 75% Sn and 25% Nb", "family": "dipole layers between amorphous silica and largely crystalline hafnia", "design": {"dopant": "Sn", "codopant": "Nb", "share": 25}, "added_cations_1e14_per_cm2": {"Nb": 1.81, "Sn": 5.44}, "method": "Learned potentials made this structure. NEP89 quenched the two films, and PET-MAD relaxed them, and then, with every mass set to 25 u, melted the middle of the stack at 5000 K, held it at 3200 K for 4.5 ps, cooled it to 1400 K in 9 ps and then to 100 K, and relaxed it. r²SCAN at 500 eV (PAW, Γ point, dipole correction) then relaxed it for up to 12 steps, towards 0.12 eV/Å. Atoms tagged 0 stayed where the potentials put them, and those tagged 2 moved as one body. The undoped stacks' and crystalline oxides' values were calculated beforehand in the DFT code, with the same PAW files. A threshold shift is the vacuum step of a blank, which is the same stack with a layer of HfO₂, less this stack's.", "check_against_measurements": "This method missed its check: for six elements, differences between mean shifts were 0.32 V off, where 0.25 was allowed and predicting no change gives 0.44. That supports a large change's direction, and not its size. The other quantities are unchecked. No measured shift was compared for Nb. No measured shift was compared for Sn.", "limits": "There is no silicon channel, gate metal or fixed charge, and the layer was put at the interface by hand. The potentials have no explicit long-range electrostatics. PET-MAD's energies favour large dipoles more than r²SCAN's do, so it probably exaggerates differences between layers. The slab's free faces can set its gap. The melt's height is fixed by an assumed volume for each oxide, which the added thickness mostly repeats.", "note": "This is one small glass. Its step scatters from glass to glass by 0.6 to 1.2 V, depending on the layer, so only the mean of many is a prediction. A state's shares are as the DFT code divides it among the atoms, and another division would give other shares.", "zero_of_the_shifts": "The blank only adds HfO₂ to HfO₂, which should shift nothing, yet its vacuum step lies 0.26 ± 0.05 V from that of the stack with no layer, for an unknown cause. So the zero of these shifts is unsure by about that much, and those from the blank were mostly more negative than the measured ones. This layer's mean shift is negative from the blank and positive from the stack with no layer, so the calculation doesn't show which way it moves a threshold.", "threshold_shift_of_all_cells_V": {"mean": -0.129, "standard_error": 0.076, "cells": 112, "mean_from_the_stack_with_no_layer": 0.129}, "r2SCAN": {"vacuum_step_hafnia_less_silica_eV": 0.201, "slab_gap_eV": 3.044, "highest_filled_state_shares": {"O": 0.96, "Si": 0.0, "Hf": 0.04, "Sn": 0.0, "Nb": 0.0}, "lowest_empty_state_shares": {"O": 0.56, "Si": 0.04, "Hf": 0.03, "Sn": 0.3, "Nb": 0.06}, "threshold_shift_V": -2.056, "largest_force_left_eV_per_angstrom": 0.055, "dopants": {"Nb": {"effective_coordination_number": 3.88, "oxygen_bond_angstrom": 1.853, "share_of_its_oxygens_on_Si": 0.44, "share_of_its_oxygens_on_Hf": 0.0}, "Sn": {"effective_coordination_number": 4.95, "oxygen_bond_angstrom": 2.028, "share_of_its_oxygens_on_Si": 0.41, "share_of_its_oxygens_on_Hf": 0.41}}, "Si_O_Si_bridges": 40, "oxygens_on_one_Si": 16, "O_O_bonds": 0}, "structure_from_the_learned_potentials": {"cell_angstrom": [10.5, 10.5, 29.0], "elements": "O O O O O O O O O O Si O O Si O Si O Si Si Si O O Si O Si Si O O O O O O O O O Si Si Si Si O O O O Si Si Si Si O O O O O O Si O Si Si Si O Si Si O O O Si O O O O O O O Hf O O Hf O O O Hf Hf O Hf O Hf Hf Hf Hf O Hf O O Hf O O O Hf Hf Hf O O O O O O O O O O O O Hf Hf O Hf Hf O O O Hf O O Hf O O O O O Hf O O O O O O Hf O O Hf O O O O Hf Sn O Sn O O O O Nb O Sn O O O O O Sn Nb O O O O O O Sn Sn", "tags": "0000001010011001100101110011100000010111111100110101001010111010101111111112112222111122112121221122222111122212112212111111212121221221221122221111111111111111111111111", "positions_angstrom": [[5.554, 1.892, 5.993], [6.562, 4.452, 5.485], [10.26, 9.547, 7.43], [0.335, 1.472, 8.549], [4.855, 10.169, 7.358], [3.696, 0.195, 5.017], [0.492, 6.141, 12.683], [0.95, 10.071, 5.104], [8.7, 5.229, 11.719], [6.982, 8.707, 7.458], [5.445, 3.518, 6.287], [1.314, 2.751, 16.663], [5.972, 1.492, 9.568], [2.313, 3.588, 5.921], [0.058, 5.784, 7.696], [3.435, 7.48, 9.328], [2.9, 4.598, 11.999], [0.138, 5.9, 6.082], [1.889, 1.726, 8.153], [3.117, 4.033, 13.465], [4.656, 7.613, 8.263], [3.322, 8.955, 10.046], [9.883, 5.74, 16.8], [10.327, 6.625, 10.172], [2.177, 0.62, 5.477], [10.296, 10.442, 8.759], [6.273, 4.421, 12.144], [2.086, 0.05, 11.874], [7.243, 0.428, 11.639], [8.821, 9.131, 5.4], [3.919, 3.954, 5.829], [5.776, 3.847, 7.877], [0.394, 7.495, 5.732], [2.238, 0.575, 7.085], [6.264, 9.827, 5.217], [7.12, 0.285, 10.03], [7.304, 8.705, 5.845], [4.54, 1.919, 10.229], [0.863, 6.075, 9.064], [1.178, 4.429, 19.969], [8.678, 0.156, 9.353], [6.569, 5.771, 9.91], [3.804, 6.19, 10.224], [3.131, 4.733, 10.433], [7.601, 5.665, 5.927], [6.919, 4.729, 8.681], [7.42, 0.907, 13.194], [6.963, 4.848, 14.742], [7.612, 5.646, 7.55], [1.988, 7.19, 8.664], [9.173, 5.46, 5.481], [8.566, 10.355, 13.774], [2.057, 3.175, 7.468], [10.387, 9.056, 5.888], [0.855, 9.775, 9.758], [5.102, 0.3, 5.873], [5.841, 5.12, 13.548], [5.566, 8.991, 8.223], [1.692, 4.783, 9.658], [2.296, 10.164, 10.371], [7.341, 4.783, 10.994], [7.103, 7.134, 5.39], [5.508, 6.664, 13.386], [1.957, 2.213, 5.054], [9.779, 6.446, 11.699], [1.336, 4.87, 5.571], [6.168, 9.501, 9.65], [2.969, 1.591, 18.458], [4.042, 3.448, 9.951], [8.894, 7.744, 12.174], [2.902, 1.159, 9.484], [7.71, 3.731, 9.748], [4.611, 2.804, 18.499], [6.521, 7.34, 18.291], [10.136, 7.011, 18.584], [1.322, 7.211, 22.451], [9.597, 4.921, 15.36], [8.267, 6.996, 20.258], [8.322, 5.846, 23.927], [10.073, 4.546, 23.556], [4.825, 1.962, 22.454], [4.825, 5.843, 23.923], [9.993, 5.545, 19.929], [8.368, 1.692, 20.299], [3.105, 0.2, 19.852], [6.757, 6.141, 16.433], [6.571, 9.795, 23.553], [6.575, 4.55, 23.554], [9.794, 4.555, 17.939], [6.632, 0.406, 19.822], [6.571, 8.322, 22.161], [4.974, 4.42, 19.841], [1.322, 1.96, 22.455], [1.396, 6.918, 20.366], [1.321, 8.651, 23.976], [8.32, 0.593, 23.93], [4.571, 8.311, 17.986], [10.079, 0.373, 19.853], [10.07, 9.797, 23.554], [3.073, 3.072, 22.169], [10.073, 3.072, 22.168], [8.319, 8.652, 23.973], [4.826, 3.402, 23.98], [3.035, 6.983, 18.362], [7.198, 10.103, 17.788], [4.816, 6.904, 20.301], [8.255, 4.426, 20.006], [4.819, 0.593, 23.926], [10.073, 8.322, 22.164], [3.072, 8.324, 22.164], [1.322, 9.629, 20.21], [8.322, 7.21, 22.448], [3.148, 5.584, 19.809], [0.858, 6.346, 16.493], [4.822, 7.211, 22.449], [3.074, 4.546, 23.556], [1.316, 1.644, 20.347], [1.323, 5.842, 23.924], [6.215, 0.754, 14.29], [6.514, 5.736, 19.787], [3.043, 4.143, 18.32], [2.853, 9.443, 18.178], [8.444, 8.322, 18.577], [4.918, 2.071, 16.647], [8.323, 3.403, 23.98], [6.816, 4.719, 17.835], [10.07, 5.794, 21.968], [6.553, 2.043, 18.641], [8.323, 1.96, 22.455], [4.751, 1.61, 20.312], [1.322, 3.4, 23.983], [3.065, 0.544, 21.969], [7.911, 2.305, 16.429], [3.072, 5.795, 21.969], [10.068, 0.544, 21.97], [1.321, 8.225, 18.768], [4.822, 8.651, 23.977], [6.57, 0.545, 21.969], [8.301, 3.015, 18.508], [4.99, 9.672, 19.516], [1.319, 0.592, 23.928], [6.574, 5.795, 21.966], [6.575, 3.073, 22.166], [3.071, 9.798, 23.554], [1.394, 2.908, 18.664], [7.225, 7.895, 14.933], [1.146, 6.418, 14.532], [4.914, 6.86, 16.296], [4.576, 9.382, 13.233], [2.753, 7.438, 14.342], [4.541, 4.334, 14.094], [1.431, 2.248, 14.961], [10.227, 2.273, 14.366], [8.522, 3.318, 14.847], [8.616, 6.807, 16.828], [10.146, 9.482, 18.287], [2.898, 2.43, 13.496], [1.878, 4.404, 14.447], [8.283, 9.66, 20.084], [4.612, 8.009, 14.626], [8.643, 8.481, 13.922], [2.158, 0.519, 14.792], [7.873, 2.456, 13.198], [4.983, 9.415, 16.244], [10.07, 1.949, 18.499], [4.479, 1.368, 11.692], [10.197, 7.973, 14.653], [3.481, 0.461, 13.228], [6.239, 0.674, 16.323]]}, "structure_after_r2SCAN": {"cell_angstrom": [10.5, 10.5, 29.0], "elements": "O O O O O O O O O O Si O O Si O Si O Si Si Si O O Si O Si Si O O O O O O O O O Si Si Si Si O O O O Si Si Si Si O O O O O O Si O Si Si Si O Si Si O O O Si O O O O O O O Hf O O Hf O O O Hf Hf O Hf O Hf Hf Hf Hf O Hf O O Hf O O O Hf Hf Hf O O O O O O O O O O O O Hf Hf O Hf Hf O O O Hf O O Hf O O O O O Hf O O O O O O Hf O O Hf O O O O Hf Sn O Sn O O O O Nb O Sn O O O O O Sn Nb O O O O O O Sn Sn", "tags": "0000001010011001100101110011100000010111111100110101001010111010101111111112112222111122112121221122222111122212112212111111212121221221221122221111111111111111111111111", "positions_angstrom": [[5.554, 1.892, 5.993], [6.562, 4.452, 5.485], [10.26, 9.547, 7.43], [0.335, 1.472, 8.549], [4.855, 10.169, 7.358], [3.696, 0.195, 5.017], [0.575, 6.011, 12.664], [0.95, 10.071, 5.104], [8.788, 5.143, 11.678], [6.982, 8.707, 7.458], [5.445, 3.518, 6.287], [1.349, 2.595, 16.62], [6.014, 1.495, 9.523], [2.313, 3.588, 5.921], [0.058, 5.784, 7.696], [3.443, 7.472, 9.33], [3.014, 4.55, 12.02], [0.138, 5.9, 6.082], [1.889, 1.726, 8.153], [3.27, 3.955, 13.474], [4.656, 7.613, 8.263], [3.322, 8.954, 10.015], [10.016, 5.626, 16.84], [10.389, 6.602, 10.176], [2.177, 0.62, 5.477], [10.296, 10.442, 8.759], [6.376, 4.269, 12.097], [2.151, 0.023, 11.882], [7.305, 0.41, 11.6], [8.821, 9.131, 5.4], [3.919, 3.954, 5.829], [5.776, 3.847, 7.877], [0.394, 7.495, 5.732], [2.238, 0.575, 7.085], [6.264, 9.827, 5.217], [7.138, 0.28, 10.006], [7.304, 8.705, 5.845], [4.586, 1.904, 10.207], [0.899, 6.047, 9.056], [1.241, 4.1, 19.898], [8.682, 0.149, 9.314], [6.601, 5.733, 9.939], [3.816, 6.189, 10.232], [3.173, 4.719, 10.45], [7.601, 5.665, 5.927], [6.919, 4.729, 8.681], [7.537, 0.835, 13.164], [7.15, 4.746, 14.664], [7.612, 5.646, 7.55], [2.018, 7.158, 8.632], [9.173, 5.46, 5.481], [8.706, 10.297, 13.696], [2.057, 3.175, 7.468], [10.387, 9.056, 5.888], [0.857, 9.794, 9.768], [5.102, 0.3, 5.873], [5.996, 5.003, 13.499], [5.566, 8.991, 8.223], [1.735, 4.763, 9.665], [2.308, 10.165, 10.369], [7.424, 4.711, 10.965], [7.103, 7.134, 5.39], [5.672, 6.543, 13.289], [1.957, 2.213, 5.054], [9.86, 6.367, 11.702], [1.336, 4.87, 5.571], [6.17, 9.5, 9.643], [3.063, 1.29, 18.361], [4.078, 3.43, 9.948], [8.973, 7.651, 12.18], [2.901, 1.157, 9.47], [7.768, 3.712, 9.675], [4.701, 2.522, 18.433], [6.583, 7.095, 18.223], [10.206, 6.646, 18.441], [1.408, 6.866, 22.368], [9.82, 4.831, 15.322], [8.373, 6.683, 20.158], [8.408, 5.5, 23.844], [10.159, 4.201, 23.472], [4.911, 1.617, 22.371], [4.911, 5.497, 23.84], [10.063, 5.216, 19.857], [8.45, 1.374, 20.202], [3.183, -0.113, 19.76], [6.842, 5.935, 16.402], [6.657, 9.45, 23.47], [6.661, 4.204, 23.471], [9.839, 4.306, 17.838], [6.72, 0.126, 19.74], [6.657, 7.977, 22.078], [5.077, 4.113, 19.758], [1.408, 1.615, 22.372], [1.461, 6.599, 20.25], [1.407, 8.306, 23.893], [8.406, 0.248, 23.847], [4.642, 8.068, 17.86], [10.165, 0.048, 19.772], [10.156, 9.451, 23.471], [3.159, 2.727, 22.086], [10.159, 2.727, 22.084], [8.405, 8.307, 23.89], [4.912, 3.057, 23.897], [3.17, 6.688, 18.292], [7.311, 9.86, 17.693], [4.91, 6.582, 20.242], [8.336, 4.105, 19.937], [4.905, 0.248, 23.843], [10.159, 7.977, 22.081], [3.158, 7.978, 22.081], [1.408, 9.306, 20.091], [8.408, 6.865, 22.365], [3.242, 5.29, 19.738], [0.991, 6.267, 16.489], [4.908, 6.866, 22.366], [3.16, 4.201, 23.473], [1.418, 1.311, 20.259], [1.409, 5.496, 23.841], [6.312, 0.615, 14.224], [6.596, 5.444, 19.719], [3.124, 3.849, 18.272], [2.919, 9.149, 18.062], [8.508, 8.046, 18.504], [5.019, 1.867, 16.549], [8.409, 3.058, 23.897], [6.901, 4.495, 17.757], [10.156, 5.448, 21.885], [6.649, 1.757, 18.529], [8.409, 1.614, 22.372], [4.847, 1.299, 20.217], [1.408, 3.055, 23.9], [3.151, 0.199, 21.886], [8.064, 2.146, 16.337], [3.158, 5.45, 21.886], [10.154, 0.199, 21.887], [1.414, 7.896, 18.642], [4.908, 8.305, 23.894], [6.656, 0.199, 21.886], [8.407, 2.728, 18.416], [5.074, 9.389, 19.397], [1.405, 0.247, 23.845], [6.66, 5.449, 21.883], [6.661, 2.728, 22.083], [3.157, 9.452, 23.471], [1.494, 2.593, 18.608], [7.315, 7.859, 14.862], [1.23, 6.294, 14.519], [5.018, 6.681, 16.174], [4.633, 9.245, 13.126], [2.878, 7.259, 14.275], [4.7, 4.251, 14.094], [1.562, 2.169, 14.908], [10.391, 2.219, 14.219], [8.721, 3.228, 14.814], [8.684, 6.635, 16.715], [10.219, 9.152, 18.21], [3.083, 2.349, 13.486], [2.033, 4.299, 14.461], [8.355, 9.356, 20.007], [4.75, 7.868, 14.517], [8.769, 8.422, 13.911], [2.284, 0.44, 14.752], [7.977, 2.382, 13.193], [5.062, 9.244, 16.142], [10.17, 1.647, 18.433], [4.547, 1.274, 11.63], [10.319, 7.877, 14.639], [3.608, 0.367, 13.205], [6.339, 0.466, 16.255]]}, "run_times": ["melt and quench of 2 cells with the learned potential PET-MAD, 64 runs (169 atoms): 3,264 to 5,570 s each on 4 vCPUs (AMD EPYC, Intel Xeon).", "r²SCAN relaxation, 126 runs (169 atoms): 157 to 1,310 s each on 16 vCPUs (AMD EPYC, Intel Xeon).", "HSE06 single point, 3 runs (169 atoms): 434 to 859 s each on 16 vCPUs (AMD EPYC, Intel Xeon)."]}